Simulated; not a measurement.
{"formula": "MgP4O11", "space_group": "P2_1/c", "property": "point defect", "of": {"defect": "Mg vacancy"}, "method": {"name": "r²SCAN supercell at one k-point, searched from several starting structures in PBEsol, corrected for its size, and set against HSE06's band edges", "program": "VASP 6.6.1, with our DFT code for the band edges and the permittivity, and pydefect 0.10.1 for the correction", "known_error": "This sort of defect wasn't checked systematically, but donors' levels deeper than 0.1 eV were 0.4 eV from measured ones on average, and anion vacancies' 0.6 eV; formation energies were 0.5 eV off for Schottky and Frenkel pairs, nearly all in halides, and a like calculation of neutral oxygen vacancies was 0.8 eV off."}, "notes": ["Charges from +2 to −2 were calculated, in a supercell of 192 atoms whose images lie 10.6 Å apart. There, at one mean-value k-point, away from Γ, VASP relaxed 51 defect structures with PBEsol, and then, with r²SCAN, the best at each charge that the defect held. A relaxation stops, often at its first step in the second functional, once it is predicted to gain under 4 meV more in the first or 8 meV in the second, and that gain is counted. One that runs out of steps may have up to 50 meV left. The size correction (after Kumagai and Oba) uses a static permittivity of 3.8 to 5.4 by axis.", "Each charge's spin was chosen at a k-point that splits degenerate levels, and in PBEsol unless another came close there, so a higher one may be the true one.", "The remaining notes are on the crystal's structure and ground state.", "The gap in r²SCAN is typically 20 to 30% too narrow, by our tests."], "caution": "Some of these results are doubtful; see the notes after them.", "structure": {"cell": {"a": 5.367, "b": 22.275, "c": 7.466, "beta": 110.93}, "sites": [["Mg", "4e", 0.0012, 0.114, 0.1343], ["P", "4e", 0.306, 0.5712, 0.8062], ["P", "4e", 0.3296, 0.1788, 0.5565], ["P", "4e", 0.3962, 0.5358, 0.2013], ["P", "4e", 0.4018, 0.1947, 0.9704], ["O", "4e", 0.0749, 0.5741, 0.6291], ["O", "4e", 0.095, 0.1559, 0.4023], ["O", "4e", 0.1946, 0.1811, 0.0504], ["O", "4e", 0.2101, 0.5467, 0.3011], ["O", "4e", 0.2281, 0.5448, 0.9723], ["O", "4e", 0.2599, 0.1941, 0.737], ["O", "4e", 0.344, 0.6624, 0.4775], ["O", "4e", 0.3442, 0.066, 0.2529], ["O", "4e", 0.4211, 0.6357, 0.8775], ["O", "4e", 0.4425, 0.0367, 0.7013], ["O", "4e", 0.4714, 0.2343, 0.5058]], "relaxed_in": "r²SCAN", "starting_structure": "a measured one from the Crystallography Open Database"}, "values": {"stable_charges": null, "transition_levels": null, "formation_energy_with_fermi_level_at_valence_band_top_eV": null, "formation_energy_with_fermi_level_in_mid_gap_eV": null}, "ground_state": {"method": "r²SCAN", "program": "our DFT code", "energy_above_hull_meV_per_atom": 0, "magnetic_order": "none"}, "notes_on_the_results": {"notes": ["The band edges are HSE06's, by our DFT code, 7.3 eV apart. Aligned by the mean electrostatic potential, HSE06's valence-band top lies 0.86 eV below r²SCAN's, and its conduction-band bottom 0.38 eV above r²SCAN's, whose gap is 6.07 eV with the supercell's settings. Unless it is said below, a deep level stays put while those edges move, so its depth changes by that edge's shift.", "The defect's levels aren't settled, since at a charge of +2 a run didn't finish or didn't settle.", "The study goes on without counting those runs of the defect, so none of the numbers below is settled. As the Fermi level rises through the gap, the defect's charge goes from 0 to −1, then −2. (0/−1) isn't settled: it comes out 0.79 eV above the valence-band top and 6.52 eV below the conduction-band bottom, but would move towards the trapped hole's level by as much as that one is too deep. The crossing (0/−2) doesn't depend on that, and lies 2.06 eV above the valence-band top. (−1/−2) lies 3.33 eV above the valence-band top and 3.97 eV below the conduction-band bottom: its hole traps itself on a single O (one with 1 P neighbour). That comes from the closed shell's own orbital, counted from the band edge, which avoids the self-interaction that spreads such a carrier. This level moves with that edge, so HSE06's shift is no part of its depth.", "At a charge of −2, its 6 nearest O (at first 2.04 to 2.10 Å away) move about 0.15 Å outwards. At a charge of 0, with two unpaired electrons and 71% of the atoms' spin on four O, its 6 nearest O (at first 2.04 to 2.10 Å away) move by up to 0.2 Å outwards and 0.1 Å inwards. At a charge of −1 the defect has the trapped hole. 84% of its orbital is on one O, with 8% on another O nearby. The first O's bond to P, of 1.44 Å, lengthens by 0.10 Å.", "Formation energy, not settled: 2.08 eV with the Fermi level in mid-gap (5.27 eV at the valence-band top and −5.22 eV at the conduction-band bottom), under the conditions of growth that favour the defect most, with a chemical potential, counted from the element at 0 K, of −7.70 eV for Mg, in equilibrium with O₂ gas at 1000 K and 1 bar and solid P₂O₅ from the Materials Project. Under the conditions that favour it least, it costs 2.48 eV more. Where the energy is below zero, the defect would form until it had moved the Fermi level.", "At a charge of −1 the defect can capture an electron from the conduction-band bottom, which frees 3.97 eV. Its luminescence isn't settled, since its levels aren't, so these numbers are only for information. The atoms then move, by 3.1 amu^½ Å in mass-weighted distance, and give 1.42 eV to phonons, so the emission peaks at 2.56 eV. Of that relaxation, 0.21 eV is the correction for the cell's size, mostly for the ions' polarisation beyond it. The motion and its forces are only those within the cell. By the forces that set off that motion, the phonons' mean energy is 110 meV, and so the Huang–Rhys factor is 13. That makes the band 0.93 eV wide at half its height in the cold, and 0.95 eV at 300 K. The two states' parabolas cross 1.2 eV up, which is the classical barrier to capture without light. Any error in HSE06's gap passes into these energies.", "At a charge of +2, +1 and 0 at least one starting structure didn't settle, or rearranged the whole cell, and is left out. At a charge of 0 or above, the vacancy's holes can bond the anions around it in many ways. So further starting structures brought those anions together, or moved one towards the empty site. The most promising new structures, if any, were also relaxed in r²SCAN, and count where it finds them clearly lower. A still lower one isn't ruled out. At a charge of +2, r²SCAN's own state would be stable. It is left out, since this method can't put a further hole's energy on the same footing as the trapped first one's, so the defect may well turn positive.", "These further numbers aren't settled. A state at a charge of +2 isn't counted, since this method can't put a further, loosely held hole on the same footing as the trapped first one. If it is counted, then by r²SCAN's own states, at +2, +1, 0, −1 and −2, without the trapped one, (+2/0) lies 0.40 eV above the valence-band top."]}, "run_times": {"this_property": ["Our DFT code, r²SCAN single point (64 atoms, 15 k-points): 13 s on 16 vCPUs (AMD EPYC).", "Our DFT code, HSE06 single point with band energies (64 atoms, 10 k-points, bands at 2 k-points): 6.2 min on 32 vCPUs (AMD EPYC).", "Our DFT code, r²SCAN single point with band energies (64 atoms, 24 k-points, bands at 4 k-points): 54 s on 16 vCPUs (AMD EPYC).", "Our DFT code, r²SCAN DFPT Γ-point phonons, permittivity and Born charges with their ground state (64 atoms, 15 k-points, further k-points of its own for the field's response): 6.0 min on 16 vCPUs (AMD EPYC).", "pydefect, finite-size charge corrections, 37 runs: 2 to 8 s each on 4 vCPUs, summing to 2.6 min.", "Its runs, timed or not, include those on the perfect crystal, and any on an element, but not those behind its hull of competing phases."]}}